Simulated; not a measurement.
{"material": "amorphous SiO₂/largely crystalline HfO₂ with an oxide layer of Ag, at 10.9×10¹⁴ cations/cm²", "family": "thinner and thicker dipole layers between amorphous silica and largely crystalline hafnia", "design": {"dopant": "Ag", "codopant": null, "share": 50, "cations": 12}, "added_cations_1e14_per_cm2": {"Ag": 10.88}, "method": "Learned potentials made this structure. NEP89 quenched the two films, and PET-MAD relaxed them, and then, with every mass set to 25 u, melted the middle of the stack at 5000 K, held it at 3200 K for 4.5 ps, cooled it to 1400 K in 9 ps and then to 100 K, and relaxed it. r²SCAN at 500 eV (PAW, Γ point, dipole correction) then relaxed it for up to 12 steps, towards 0.12 eV/Å. Atoms tagged 0 stayed where the potentials put them, and those tagged 2 moved as one body. The undoped stacks' and crystalline oxides' values were calculated beforehand in the DFT code, with the same PAW files. A threshold shift is the vacuum step of a blank, which is the same stack with a layer of HfO₂, less this stack's. The blank's layer has as many cations as this one. What HSE06 adds to the blank is taken from a blank with eight. No cell was tested for whether bonds still join the silica to the hafnia.", "check_against_measurements": "At this dose the method failed its check. With La, Al and Y, mean shifts from the blank were 0.37 V off, where predicting no shift gives 0.29, though the three came out in the measured order. From the stack with no layer, which wasn't the check's zero, they were 0.20 V off. The measured values were interpolated or scaled from other doses, and the other elements and quantities are unchecked at this one. No measured shift was compared for Ag.", "limits": "There is no silicon channel, gate metal or fixed charge, and the layer was put at the interface by hand. The potentials have no explicit long-range electrostatics. PET-MAD's energies favour large dipoles more than r²SCAN's do, so it probably exaggerates differences between layers. The slab's free faces can set its gap. The melt's height is fixed by an assumed volume for each oxide, which the added thickness mostly repeats.", "note": "This is one small glass. Its step scatters from glass to glass by 0.6 to 1.2 V, depending on the layer, so only the mean of many is a prediction. A state's shares are as the DFT code divides it among the atoms, and another division would give other shares.", "zero_of_the_shifts": "The blank only adds HfO₂ to HfO₂, which should shift nothing, yet its vacuum step lies 0.41 ± 0.05 V from that of the stack with no layer, for an unknown cause. So the zero of these shifts is unsure by about that much, and those from the blank were mostly more negative than the measured ones.", "threshold_shift_of_all_cells_V": {"mean": -1.134, "standard_error": 0.082, "cells": 111, "mean_from_the_stack_with_no_layer": -0.73}, "r2SCAN": {"vacuum_step_hafnia_less_silica_eV": -0.218, "slab_gap_eV": 0.725, "highest_filled_state_shares": {"Si": 0.0, "O": 0.53, "Hf": 0.02, "Ag": 0.45}, "lowest_empty_state_shares": {"Si": 0.01, "O": 0.33, "Hf": 0.02, "Ag": 0.64}, "threshold_shift_V": -1.695, "largest_force_left_eV_per_angstrom": 0.631, "dopants": {"Ag": {"effective_coordination_number": 2.41, "oxygen_bond_angstrom": 2.259, "share_of_its_oxygens_on_Si": 0.53, "share_of_its_oxygens_on_Hf": 0.68}}, "Si_O_Si_bridges": 41, "oxygens_on_one_Si": 14, "O_O_bonds": 0}, "structure_from_the_learned_potentials": {"cell_angstrom": [10.5, 10.5, 29.0], "elements": "Si O Si O O O O O O Si O O O O Si Si O Si O Si O O O O Si O Si Si O O Si O O Si Si Si O O O Si O Si O O O Si Si Si Si O O O O O O O O O O O Si Si O O Si O O Si O O O O O O O Hf Hf O O Hf O O O Hf O O Hf O Hf O O Hf O Hf O O Hf Hf O O Hf O O Hf O O O O Hf Hf Hf O O O O O Hf O Hf O O O O O O O O Hf Hf O O O Hf Hf Hf O O O O O O Hf Hf O Ag O Ag Ag Ag Ag Ag O Ag O Ag Ag Ag Ag O O O Ag", "tags": "000101000011010100011110011110011111011001010010000110010001110111100011112121111121212121212111112212112121222211122122222112111221221212221222111111111111111111", "positions_angstrom": [[9.522, 5.212, 6.282], [1.116, 10.161, 7.493], [8.882, 2.516, 6.275], [7.616, 6.524, 11.818], [2.77, 6.05, 5.45], [6.988, 1.331, 13.379], [8.828, 3.955, 5.498], [6.67, 3.954, 8.848], [2.35, 8.626, 5.568], [1.227, 9.735, 5.903], [4.831, 4.962, 16.282], [8.407, 3.4, 12.491], [7.623, 1.512, 6.008], [4.191, 8.345, 9.859], [9.323, 7.994, 6.222], [3.393, 4.427, 9.018], [2.025, 3.406, 5.187], [4.542, 7.228, 8.733], [2.175, 1.933, 7.238], [3.006, 0.641, 12.234], [8.804, 1.571, 10.377], [0.876, 1.801, 9.439], [2.651, 1.945, 11.349], [5.944, 7.46, 7.914], [6.15, 8.318, 6.534], [2.781, 9.653, 11.509], [7.314, 1.831, 14.985], [10.341, 8.216, 9.29], [2.88, 0.108, 9.152], [8.635, 5.38, 7.65], [1.447, 2.0, 5.781], [7.133, 10.133, 10.472], [6.099, 2.265, 10.87], [2.518, 1.697, 16.805], [9.172, 2.985, 11.149], [1.496, 2.778, 10.599], [1.71, 0.561, 5.06], [4.269, 3.106, 9.266], [7.244, 3.493, 14.957], [3.375, 7.465, 6.018], [9.518, 6.581, 5.44], [5.745, 1.913, 12.426], [7.717, 8.217, 6.114], [4.283, 5.76, 9.393], [3.365, 7.484, 7.643], [2.111, 4.739, 6.163], [9.191, 6.953, 11.901], [8.258, 4.146, 8.625], [6.875, 0.624, 7.174], [3.033, 4.495, 7.459], [9.944, 7.774, 7.728], [5.165, 3.276, 13.15], [0.251, 3.02, 11.565], [5.924, 9.937, 6.626], [8.842, 2.826, 7.873], [9.767, 9.678, 9.723], [4.935, 7.755, 5.563], [0.576, 4.932, 6.662], [10.242, 9.147, 5.534], [1.475, 8.316, 9.573], [8.416, 0.11, 9.668], [5.796, 2.654, 9.309], [5.98, 1.523, 8.167], [9.778, 7.126, 10.356], [2.783, 9.2, 9.943], [8.968, 4.192, 10.058], [1.29, 0.842, 16.139], [1.67, 0.915, 8.39], [10.326, 1.927, 5.903], [8.086, 10.448, 8.02], [2.097, 4.163, 9.971], [9.397, 8.346, 12.722], [8.13, 6.15, 20.337], [1.236, 3.515, 20.162], [1.29, 4.547, 23.936], [10.154, 2.36, 19.818], [8.295, 5.992, 22.406], [6.473, 3.849, 18.539], [5.131, 8.889, 19.291], [8.146, 7.459, 16.778], [3.971, 9.005, 16.538], [1.244, 0.928, 20.289], [6.538, 2.156, 21.93], [8.224, 4.848, 18.813], [1.283, 2.104, 23.873], [1.627, 2.729, 17.682], [3.038, 3.4, 23.512], [6.773, 6.464, 18.066], [6.54, 3.406, 23.516], [9.888, 1.029, 18.186], [4.793, 9.798, 23.932], [2.802, 2.242, 19.778], [10.036, 7.399, 21.915], [8.844, 4.645, 14.14], [6.884, 9.142, 17.019], [8.159, 8.743, 19.468], [8.333, 10.276, 18.244], [5.018, 3.355, 15.242], [6.543, 10.126, 22.119], [8.296, 9.804, 23.93], [6.613, 2.191, 19.821], [3.043, 4.87, 22.12], [4.789, 1.315, 20.312], [6.571, 7.572, 19.859], [10.039, 10.126, 22.108], [3.929, 3.711, 19.116], [3.038, 2.149, 21.924], [8.374, 3.429, 20.228], [4.793, 0.741, 22.41], [10.043, 8.653, 23.498], [1.29, 0.738, 22.397], [10.031, 2.153, 21.918], [5.886, 1.561, 15.712], [3.339, 2.448, 15.63], [9.434, 6.293, 17.84], [8.291, 2.111, 23.882], [4.793, 5.989, 22.409], [9.61, 3.557, 18.016], [3.044, 8.652, 23.502], [6.553, 7.404, 21.924], [3.046, 7.398, 21.92], [3.045, 10.122, 22.112], [4.787, 4.55, 23.94], [10.192, 3.773, 15.175], [3.084, 6.347, 17.991], [1.292, 7.356, 23.868], [6.637, 0.93, 18.233], [10.291, 2.292, 16.592], [4.8, 5.213, 18.355], [8.302, 7.36, 23.88], [6.542, 4.877, 22.126], [9.944, 5.807, 12.799], [8.29, 0.745, 22.404], [1.292, 5.984, 22.402], [5.128, 10.051, 17.731], [4.786, 2.107, 23.886], [8.336, 6.326, 15.161], [4.798, 7.357, 23.878], [8.292, 4.555, 23.937], [10.041, 4.871, 22.116], [5.047, 6.156, 20.2], [6.548, 8.654, 23.508], [10.038, 3.4, 23.508], [1.294, 9.798, 23.923], [2.911, 7.685, 19.708], [9.458, 8.959, 16.994], [6.583, 8.177, 10.992], [8.111, 10.03, 12.76], [2.804, 7.865, 13.268], [0.487, 9.543, 13.419], [0.672, 6.736, 14.545], [4.607, 0.754, 12.511], [1.025, 6.097, 17.845], [8.246, 0.9, 20.233], [10.27, 7.757, 19.707], [1.111, 8.9, 16.732], [6.299, 4.974, 12.32], [3.074, 9.958, 15.005], [3.481, 0.971, 17.91], [8.662, 1.297, 15.64], [2.067, 0.528, 13.51], [3.065, 6.991, 15.86]]}, "structure_after_r2SCAN": {"cell_angstrom": [10.5, 10.5, 29.0], "elements": "Si O Si O O O O O O Si O O O O Si Si O Si O Si O O O O Si O Si Si O O Si O O Si Si Si O O O Si O Si O O O Si Si Si Si O O O O O O O O O O O Si Si O O Si O O Si O O O O O O O Hf Hf O O Hf O O O Hf O O Hf O Hf O O Hf O Hf O O Hf Hf O O Hf O O Hf O O O O Hf Hf Hf O O O O O Hf O Hf O O O O O O O O Hf Hf O O O Hf Hf Hf O O O O O O Hf Hf O Ag O Ag Ag Ag Ag Ag O Ag O Ag Ag Ag Ag O O O Ag", "tags": "000101000011010100011110011110011111011001010010000110010001110111100011112121111121212121212111112212112121222211122122222112111221221212221222111111111111111111", "positions_angstrom": [[9.522, 5.212, 6.282], [1.116, 10.161, 7.493], [8.882, 2.516, 6.275], [7.691, 6.405, 11.875], [2.77, 6.05, 5.45], [6.897, 1.258, 13.183], [8.828, 3.955, 5.498], [6.67, 3.954, 8.848], [2.35, 8.626, 5.568], [1.227, 9.735, 5.903], [4.477, 4.695, 16.127], [8.373, 3.365, 12.439], [7.623, 1.512, 6.008], [4.17, 8.345, 9.85], [9.323, 7.994, 6.222], [3.379, 4.431, 9.019], [2.025, 3.406, 5.187], [4.542, 7.228, 8.733], [2.175, 1.933, 7.238], [2.93, 0.55, 12.146], [8.794, 1.525, 10.368], [0.856, 1.808, 9.416], [2.611, 1.913, 11.332], [5.944, 7.46, 7.914], [6.15, 8.318, 6.534], [2.558, 9.601, 11.458], [7.167, 1.76, 14.776], [10.339, 8.182, 9.296], [2.875, 0.096, 9.138], [8.635, 5.38, 7.65], [1.447, 2.0, 5.781], [7.111, 10.066, 10.435], [6.087, 2.221, 10.791], [2.22, 1.347, 16.569], [9.161, 2.941, 11.116], [1.476, 2.768, 10.59], [1.71, 0.561, 5.06], [4.248, 3.111, 9.24], [7.096, 3.414, 14.808], [3.375, 7.465, 6.018], [9.518, 6.581, 5.44], [5.623, 1.792, 12.281], [7.717, 8.217, 6.114], [4.278, 5.758, 9.392], [3.365, 7.484, 7.643], [2.111, 4.739, 6.163], [9.238, 6.908, 11.952], [8.258, 4.146, 8.625], [6.875, 0.624, 7.174], [3.033, 4.495, 7.459], [9.944, 7.774, 7.728], [4.978, 3.122, 13.006], [0.232, 2.995, 11.56], [5.924, 9.937, 6.626], [8.842, 2.826, 7.873], [9.752, 9.634, 9.737], [4.935, 7.755, 5.563], [0.576, 4.932, 6.662], [10.242, 9.147, 5.534], [1.472, 8.261, 9.493], [8.405, 0.068, 9.662], [5.775, 2.664, 9.27], [5.98, 1.523, 8.167], [9.828, 7.099, 10.406], [2.748, 9.17, 9.91], [8.981, 4.169, 10.048], [0.929, 0.618, 15.85], [1.67, 0.915, 8.39], [10.326, 1.927, 5.903], [8.086, 10.448, 8.02], [2.089, 4.163, 9.984], [9.437, 8.317, 12.776], [7.623, 5.691, 20.184], [0.812, 3.077, 20.021], [0.785, 4.078, 23.785], [9.705, 1.953, 19.712], [7.79, 5.523, 22.255], [6.076, 3.399, 18.265], [4.676, 8.367, 18.989], [7.685, 7.153, 16.781], [3.944, 8.485, 16.0], [0.757, 0.484, 20.087], [6.033, 1.687, 21.779], [7.781, 4.416, 18.671], [0.778, 1.634, 23.722], [1.377, 2.324, 17.551], [2.533, 2.93, 23.362], [6.296, 6.027, 17.922], [6.035, 2.937, 23.366], [9.437, 0.721, 17.984], [4.288, 9.328, 23.782], [2.339, 1.802, 19.663], [9.532, 6.93, 21.764], [8.763, 4.56, 14.081], [6.548, 8.868, 16.801], [7.694, 8.198, 19.115], [7.891, 9.939, 18.156], [4.77, 3.123, 15.083], [6.038, 9.657, 21.968], [7.79, 9.335, 23.78], [6.042, 1.774, 19.647], [2.538, 4.401, 21.97], [4.286, 0.772, 20.143], [6.087, 7.105, 19.73], [9.534, 9.656, 21.958], [3.682, 3.127, 19.011], [2.532, 1.68, 21.774], [7.854, 2.943, 20.032], [4.288, 0.271, 22.26], [9.538, 8.184, 23.348], [0.785, 0.268, 22.247], [9.526, 1.684, 21.768], [5.763, 1.42, 15.502], [3.139, 2.148, 15.523], [8.969, 5.887, 17.715], [7.786, 1.642, 23.731], [4.288, 5.519, 22.258], [9.346, 3.267, 17.974], [2.539, 8.182, 23.352], [6.048, 6.935, 21.773], [2.541, 6.928, 21.769], [2.54, 9.653, 21.961], [4.282, 4.08, 23.79], [10.009, 3.654, 15.194], [2.557, 5.705, 17.849], [0.787, 6.887, 23.717], [6.134, 0.511, 18.067], [10.001, 2.073, 16.496], [4.395, 4.725, 18.202], [7.797, 6.891, 23.73], [6.037, 4.408, 21.976], [10.054, 5.826, 12.896], [7.786, 0.275, 22.253], [0.787, 5.514, 22.251], [4.741, 9.583, 17.506], [4.28, 1.637, 23.735], [8.088, 6.199, 15.049], [4.293, 6.888, 23.728], [7.787, 4.085, 23.786], [9.536, 4.401, 21.966], [4.548, 5.706, 20.011], [6.043, 8.185, 23.358], [9.533, 2.931, 23.358], [0.788, 9.328, 23.772], [2.303, 6.871, 19.644], [9.131, 8.585, 16.907], [6.78, 8.074, 10.939], [8.005, 9.91, 12.749], [1.565, 7.409, 13.311], [0.22, 9.855, 13.622], [-0.321, 7.16, 15.267], [4.549, 0.579, 12.305], [0.508, 5.595, 17.718], [7.718, 0.41, 20.046], [9.894, 7.415, 19.596], [0.802, 9.057, 16.983], [6.261, 4.827, 12.192], [2.901, 9.518, 14.663], [3.054, 0.356, 17.554], [8.516, 1.156, 15.35], [2.078, 0.51, 13.489], [2.61, 6.815, 15.976]]}, "run_times": ["melt and quench of 2 cells with the learned potential PET-MAD, 64 runs (162 atoms): 2,714 to 6,648 s each on 4 vCPUs (AMD EPYC, Intel Xeon).", "r²SCAN relaxation, 126 runs (162 atoms): 126 to 1,139 s each on 16 vCPUs (AMD EPYC, Intel Xeon).", "HSE06 single point, 3 runs (162 atoms): 479 to 527 s each on 16 vCPUs (AMD EPYC)."]}